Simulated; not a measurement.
{"series": "IrCl(CO)3* + Si* → Ir(CO)3* + SiCl* on Ir(111)", "what_changes": "the layer that covers the face", "about": "These values are gathered from the members' own records, and the series may have further members that aren't given here. A pair of members is compared in the methods that have both. The methods disagree on it if two put it in opposite orders, each by more than any stated margin, and it's otherwise too close to tell if one is within that margin. Signs are counted likewise. A percentage is null where the mean size is within the margin. Agreement between methods doesn't show that they're right.", "quantities": [{"quantity": "the top above the reactants, in eV", "methods_and_checks": ["Plane-wave PAW DFT. rev-vdW-DF2 made the structures and vibrations, from starts that learned potentials proposed, and r²SCAN+rVV10, optB88-vdW and RPBE are single points on those structures. optB88-vdW is close kin to rev-vdW-DF2, so their agreement shows little. RPBE has no dispersion, so it binds large fragments too weakly, to the slab and to each other. A star marks what is adsorbed. Energies are electronic, with no zero-point energy unless they say so. PET-MAD ran with D3 dispersion. A covered cell keeps its whole layer, and no barrier to getting through that is counted. Against 15 barriers of small molecules on Ru, Rh, Ir and NiAl, derived from measurements (three are those of functionals that match molecular beams, one of them RPBE), the mean absolute error was 0.41 eV (46% of the mean size) in rev-vdW-DF2, 0.50 (55%) in r²SCAN+rVV10, 0.35 (39%) in optB88-vdW and 0.16 (18%) in RPBE. On average rev-vdW-DF2 put the 7 from the gas 0.56 eV (77%) too low, the 5 splittings on the surface 0.29 eV (31%) too low and the 3 recombinations 0.28 eV (22%) too high. In rev-vdW-DF2, 29 differences between them of over 0.2 eV (0.87 on average) were 58% off, and 86% had the right sign. So rev-vdW-DF2 missed our pass mark (0.2 eV and 25%, with differences under 50% off and 85% right in sign). RPBE met it. Trends between faces are barely tested. No measured case had a halogen, a precursor or a large ligand, or was on Mo or a silicide. That check is of clean faces. Among spectators only two values were checked, water's binding among O on Ru and CO's barrier to burning among O on Rh (with 0.44 of a layer, against the measured 0.5), and the mean absolute error was 0.18 eV (20% of the mean size) in rev-vdW-DF2, 0.33 (37%) in r²SCAN+rVV10, 0.18 (21%) in optB88-vdW and 0.27 (30%) in RPBE. These are too few for a pass."], "members": [{"member": "none", "rev-vdW-DF2": 0.37, "r²SCAN+rVV10": 0.55, "optB88-vdW": 0.36, "RPBE": 0.34}, {"member": "Si*, 8 in the cell, or 7.8 a nm²", "note": "On the lowest proposed path DFT couldn't converge this step's saddle, so the barrier is only an estimate, which may be too high or too low. Its own record lists doubts.", "rev-vdW-DF2": 0.82, "r²SCAN+rVV10": 0.85, "optB88-vdW": 0.89, "RPBE": 0.88}], "agreement": {"margin": 0.05, "all methods but RPBE": {"on_each_member's_sign": {"agree": 2, "disagree": 0}, "on_each_pair's_order": {"agree": 1, "disagree": 0}}, "all methods": {"on_each_member's_sign": {"agree": 2, "disagree": 0}, "on_each_pair's_order": {"agree": 1, "disagree": 0}}, "r²SCAN+rVV10 against rev-vdW-DF2": {"on_each_member's_sign": {"agree": 2, "disagree": 0}, "on_each_pair's_order": {"agree": 1, "disagree": 0}, "mean_difference": 0.105, "mean_absolute_difference_as_percent_of_the_mean_size": 17.6, "mean_absolute_difference_in_changes_between_members_as_percent_of_their_mean_size": 33.3}, "optB88-vdW against rev-vdW-DF2": {"on_each_member's_sign": {"agree": 2, "disagree": 0}, "on_each_pair's_order": {"agree": 1, "disagree": 0}, "mean_difference": 0.03, "mean_absolute_difference_as_percent_of_the_mean_size": 6.7, "mean_absolute_difference_in_changes_between_members_as_percent_of_their_mean_size": 17.8}, "RPBE against rev-vdW-DF2": {"on_each_member's_sign": {"agree": 2, "disagree": 0}, "on_each_pair's_order": {"agree": 1, "disagree": 0}, "mean_difference": 0.015, "mean_absolute_difference_as_percent_of_the_mean_size": 7.6, "mean_absolute_difference_in_changes_between_members_as_percent_of_their_mean_size": 20.0}}}]}